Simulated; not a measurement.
{"material": "amorphous PScO₄ on GaN", "family": "amorphous insulators on GaN and silicon carbide", "design": {"channel": "GaN", "host": "P", "guest": "Sc", "share": 0.5, "nitrogen": 0}, "what": "one periodic stack of amorphous PScO₄ and GaN(0001), with two interfaces", "formula": "Ga120Sc19H18N120O85P19", "method": "Quenched from the melt with the learned potential PET-MAD, and partly relaxed in r²SCAN with the channel's inner planes held. The barriers use this stack's line-up, HSE06 edges for the channel, and dielectric-dependent PBE0 edges for the vibrating glass. The channel is two mirrored halves, whose backs are capped with hydrogen and face each other across a gap.", "check_against_measurements": {"summary": "Barriers for holes were compared with 18 photoemission values from three groups, mostly of simple oxides on GaN. A change of insulator within one group's values was 0.63 eV off, against 1.03 eV for predicting no change, but among the metal oxides alone it was hardly better than predicting no change. Barriers for electrons failed the same check (1.6 eV off, no better than no change), and oxynitrides, the interface's own dipole and the other properties are unchecked.", "properties": {"barrier for holes": {"bar": "missed, with an error in a change of 0.63 eV, where 0.5 was allowed and predicting no change gives 1.03", "least_change_taken_as_resolved": "0.65 eV"}}, "failed": {"barrier for electrons": "an error in a change of 1.63 eV, against a bar of 0.50 and 1.60 for predicting no change"}}, "known_limit": "Against 12 measured cases on GaN and SiC, ten of this method's conduction edges were within about 0.8 eV, as often high as low. MgO's was about 3 eV too low, and that of an oxide of Al and Ti 1.5 eV too high. So a change in the barrier for electrons between insulators was no better than predicting none.", "caveats": ["By our own rule, a cell is partly crystallised if its cations' strongest Bragg peak is over half a perfect crystal's. Glassy ones have 0.15 to 0.4 of it, and some lie between.", "The hybrid's gaps of these glasses can miss those of real films by about 2 eV either way. Silica's is 9.9 eV against a measured 8.9 (Afanas'ev and Stesmans, 2000), and MgO's barriers on GaN are 2.3 eV for holes and 0.1 for electrons, against a measured 1.2 and 2.8 (Supardan and colleagues, 2019)."], "quench_ps": 13.8, "partly_crystallised": false, "strongest_bragg_peak_of_the_cations": 0.23, "barriers_ev": {"electrons": 3.025, "holes": 2.03}, "r2scan_gap_at_one_k_point_ev": 1.844, "largest_force_left_ev_angstrom": 0.037, "structure_from_learned_potential": {"lattice_angstrom": [[9.567, 5.524, 0.0], [-9.567, 5.524, 0.0], [0.0, 0.0, 48.628]], "sites_fractional": [["Ga", 0.0016, 0.5121, 0.5836], ["Ga", 0.1568, 0.8173, 0.5753], ["Ga", 0.004, 0.9963, 0.5785], ["Ga", 0.1691, 0.3362, 0.5753], ["Ga", 0.3322, 0.6646, 0.5739], ["Ga", 0.331, 0.1646, 0.5747], ["Ga", 0.4979, 0.5005, 0.5754], ["Ga", 0.6641, 0.8384, 0.5759], ["Ga", 0.4992, 0.0041, 0.5766], ["Ga", 0.6675, 0.336, 0.5748], ["Ga", 0.8356, 0.6717, 0.5793], ["Ga", 0.8372, 0.1678, 0.5757], ["N", 0.1658, 0.658, 0.562], ["N", 0.3266, 0.9923, 0.564], ["N", 0.1646, 0.1662, 0.564], ["N", 0.3351, 0.4994, 0.5617], ["N", 0.497, 0.8371, 0.5634], ["N", 0.4983, 0.3349, 0.5627], ["N", 0.6656, 0.6686, 0.5647], ["N", 0.8374, 0.9997, 0.5643], ["N", 0.6692, 0.1677, 0.5633], ["N", 0.8356, 0.5047, 0.5659], ["N", 0.9977, 0.8327, 0.563], ["N", 0.0023, 0.3402, 0.5655], ["Ga", 0.1653, 0.6644, 0.523], ["Ga", 0.3321, 0.9979, 0.5235], ["Ga", 0.1656, 0.1661, 0.5235], ["Ga", 0.3337, 0.4997, 0.5224], ["Ga", 0.4995, 0.834, 0.5231], ["Ga", 0.4999, 0.3341, 0.5228], ["Ga", 0.6674, 0.6669, 0.524], ["Ga", 0.8347, 1.0, 0.5238], ["Ga", 0.6672, 0.1666, 0.5232], ["Ga", 0.8359, 0.5021, 0.5248], ["Ga", 0.9991, 0.8333, 0.5235], ["Ga", 0.0007, 0.3362, 0.5246], ["N", 0.0, 0.5, 0.5104], ["N", 0.1667, 0.8333, 0.5104], ["N", 0.0, 0.0, 0.5104], ["N", 0.1667, 0.3333, 0.5104], ["N", 0.3333, 0.6667, 0.5104], ["N", 0.3333, 0.1667, 0.5104], ["N", 0.5, 0.5, 0.5104], ["N", 0.6667, 0.8333, 0.5104], ["N", 0.5, 0.0, 0.5104], ["N", 0.6667, 0.3333, 0.5104], ["N", 0.8333, 0.6667, 0.5104], ["N", 0.8333, 0.1667, 0.5104], ["Ga", 0.0, 0.5, 0.4702], ["Ga", 0.1667, 0.8333, 0.4702], ["Ga", 0.0, 0.0, 0.4702], ["Ga", 0.1667, 0.3333, 0.4702], ["Ga", 0.3333, 0.6667, 0.4702], ["Ga", 0.3333, 0.1667, 0.4702], ["Ga", 0.5, 0.5, 0.4702], ["Ga", 0.6667, 0.8333, 0.4702], ["Ga", 0.5, 0.0, 0.4702], ["Ga", 0.6667, 0.3333, 0.4702], ["Ga", 0.8333, 0.6667, 0.4702], ["Ga", 0.8333, 0.1667, 0.4702], ["N", 0.1667, 0.6667, 0.457], ["N", 0.3333, 1.0, 0.457], ["N", 0.1667, 0.1667, 0.457], ["N", 0.3333, 0.5, 0.457], ["N", 0.5, 0.8333, 0.457], ["N", 0.5, 0.3333, 0.457], ["N", 0.6667, 0.6667, 0.457], ["N", 0.8333, 1.0, 0.457], ["N", 0.6667, 0.1667, 0.457], ["N", 0.8333, 0.5, 0.457], ["N", 0.0, 0.8333, 0.457], ["N", 1.0, 0.3333, 0.457], ["Ga", 0.1667, 0.6667, 0.4168], ["Ga", 0.3333, 1.0, 0.4168], ["Ga", 0.1667, 0.1667, 0.4168], ["Ga", 0.3333, 0.5, 0.4168], ["Ga", 0.5, 0.8333, 0.4168], ["Ga", 0.5, 0.3333, 0.4168], ["Ga", 0.6667, 0.6667, 0.4168], ["Ga", 0.8333, 1.0, 0.4168], ["Ga", 0.6667, 0.1667, 0.4168], ["Ga", 0.8333, 0.5, 0.4168], ["Ga", 0.0, 0.8333, 0.4168], ["Ga", 1.0, 0.3333, 0.4168], ["N", 0.0, 0.5, 0.4036], ["N", 0.1667, 0.8333, 0.4036], ["N", 0.0, 0.0, 0.4036], ["N", 0.1667, 0.3333, 0.4036], ["N", 0.3333, 0.6667, 0.4036], ["N", 0.3333, 0.1667, 0.4036], ["N", 0.5, 0.5, 0.4036], ["N", 0.6667, 0.8333, 0.4036], ["N", 0.5, 0.0, 0.4036], ["N", 0.6667, 0.3333, 0.4036], ["N", 0.8333, 0.6667, 0.4036], ["N", 0.8333, 0.1667, 0.4036], ["Ga", 0.0, 0.5, 0.3633], ["Ga", 0.1667, 0.8333, 0.3633], ["Ga", 0.0, 0.0, 0.3633], ["Ga", 0.1667, 0.3333, 0.3633], ["Ga", 0.3333, 0.6667, 0.3633], ["Ga", 0.3333, 0.1667, 0.3633], ["Ga", 0.5, 0.5, 0.3633], ["Ga", 0.6667, 0.8333, 0.3633], ["Ga", 0.5, 0.0, 0.3633], ["Ga", 0.6667, 0.3333, 0.3633], ["Ga", 0.8333, 0.6667, 0.3633], ["Ga", 0.8333, 0.1667, 0.3633], ["N", 0.1667, 0.6667, 0.3502], ["N", 0.3333, 1.0, 0.3502], ["N", 0.1667, 0.1667, 0.3502], ["N", 0.3333, 0.5, 0.3502], ["N", 0.5, 0.8333, 0.3502], ["N", 0.5, 0.3333, 0.3502], ["N", 0.6667, 0.6667, 0.3502], ["N", 0.8333, 1.0, 0.3502], ["N", 0.6667, 0.1667, 0.3502], ["N", 0.8333, 0.5, 0.3502], ["N", 0.0, 0.8333, 0.3502], ["N", 1.0, 0.3333, 0.3502], ["H", 0.3333, 1.0, 0.3292], ["H", 0.1667, 0.1667, 0.3292], ["H", 0.3333, 0.5, 0.3292], ["H", 0.5, 0.8333, 0.3292], ["H", 0.6667, 0.6667, 0.3292], ["H", 0.6667, 0.1667, 0.3292], ["H", 0.8333, 0.5, 0.3292], ["H", 0.0, 0.8333, 0.3292], ["H", 1.0, 0.3333, 0.3292], ["Ga", 0.0114, 0.5048, 0.9992], ["Ga", 0.1665, 0.8339, 0.9992], ["Ga", 0.0022, 0.0011, 0.9983], ["Ga", 0.1705, 0.3377, 0.999], ["Ga", 0.3433, 0.6871, 0.0009], ["Ga", 0.3332, 0.1672, 0.9997], ["Ga", 0.5007, 0.5103, 0.9993], ["Ga", 0.6733, 0.8332, 0.0008], ["Ga", 0.4929, 0.987, 0.0008], ["Ga", 0.6682, 0.3335, 0.9992], ["Ga", 0.8347, 0.6628, 0.9999], ["Ga", 0.8355, 0.1728, 0.0007], ["N", 0.1721, 0.6732, 0.0139], ["N", 0.332, 0.0008, 0.013], ["N", 0.1672, 0.1669, 0.0126], ["N", 0.3342, 0.5096, 0.0126], ["N", 0.513, 0.8352, 0.0159], ["N", 0.5011, 0.3391, 0.0108], ["N", 0.6706, 0.6667, 0.0138], ["N", 0.8377, 0.005, 0.0118], ["N", 0.66, 0.1612, 0.0124], ["N", 0.839, 0.495, 0.0129], ["N", 0.9994, 0.8341, 0.0125], ["N", 0.0047, 0.3369, 0.0133], ["Ga", 0.1673, 0.6675, 0.0536], ["Ga", 0.3326, 0.9997, 0.0532], ["Ga", 0.1662, 0.1663, 0.0528], ["Ga", 0.3333, 0.5014, 0.0529], ["Ga", 0.5015, 0.8331, 0.0547], ["Ga", 0.5003, 0.3345, 0.0525], ["Ga", 0.667, 0.6665, 0.0535], ["Ga", 0.8341, 0.0006, 0.0528], ["Ga", 0.6655, 0.1656, 0.053], ["Ga", 0.8346, 0.4992, 0.053], ["Ga", 1.0, 0.8336, 0.0528], ["Ga", 0.0014, 0.3347, 0.0532], ["N", 0.0, 0.5, 0.0666], ["N", 0.1667, 0.8333, 0.0666], ["N", 0.0, 0.0, 0.0666], ["N", 0.1667, 0.3333, 0.0666], ["N", 0.3333, 0.6667, 0.0666], ["N", 0.3333, 0.1667, 0.0666], ["N", 0.5, 0.5, 0.0666], ["N", 0.6667, 0.8333, 0.0666], ["N", 0.5, 0.0, 0.0666], ["N", 0.6667, 0.3333, 0.0666], ["N", 0.8333, 0.6667, 0.0666], ["N", 0.8333, 0.1667, 0.0666], ["Ga", 0.0, 0.5, 0.1068], ["Ga", 0.1667, 0.8333, 0.1068], ["Ga", 0.0, 0.0, 0.1068], ["Ga", 0.1667, 0.3333, 0.1068], ["Ga", 0.3333, 0.6667, 0.1068], ["Ga", 0.3333, 0.1667, 0.1068], ["Ga", 0.5, 0.5, 0.1068], ["Ga", 0.6667, 0.8333, 0.1068], ["Ga", 0.5, 0.0, 0.1068], ["Ga", 0.6667, 0.3333, 0.1068], ["Ga", 0.8333, 0.6667, 0.1068], ["Ga", 0.8333, 0.1667, 0.1068], ["N", 0.1667, 0.6667, 0.12], ["N", 0.3333, 1.0, 0.12], ["N", 0.1667, 0.1667, 0.12], ["N", 0.3333, 0.5, 0.12], ["N", 0.5, 0.8333, 0.12], ["N", 0.5, 0.3333, 0.12], ["N", 0.6667, 0.6667, 0.12], ["N", 0.8333, 1.0, 0.12], ["N", 0.6667, 0.1667, 0.12], ["N", 0.8333, 0.5, 0.12], ["N", 0.0, 0.8333, 0.12], ["N", 1.0, 0.3333, 0.12], ["Ga", 0.1667, 0.6667, 0.1602], ["Ga", 0.3333, 1.0, 0.1602], ["Ga", 0.1667, 0.1667, 0.1602], ["Ga", 0.3333, 0.5, 0.1602], ["Ga", 0.5, 0.8333, 0.1602], ["Ga", 0.5, 0.3333, 0.1602], ["Ga", 0.6667, 0.6667, 0.1602], ["Ga", 0.8333, 1.0, 0.1602], ["Ga", 0.6667, 0.1667, 0.1602], ["Ga", 0.8333, 0.5, 0.1602], ["Ga", 0.0, 0.8333, 0.1602], ["Ga", 1.0, 0.3333, 0.1602], ["N", 0.0, 0.5, 0.1734], ["N", 0.1667, 0.8333, 0.1734], ["N", 0.0, 0.0, 0.1734], ["N", 0.1667, 0.3333, 0.1734], ["N", 0.3333, 0.6667, 0.1734], ["N", 0.3333, 0.1667, 0.1734], ["N", 0.5, 0.5, 0.1734], ["N", 0.6667, 0.8333, 0.1734], ["N", 0.5, 0.0, 0.1734], ["N", 0.6667, 0.3333, 0.1734], ["N", 0.8333, 0.6667, 0.1734], ["N", 0.8333, 0.1667, 0.1734], ["Ga", 0.0, 0.5, 0.2136], ["Ga", 0.1667, 0.8333, 0.2136], ["Ga", 0.0, 0.0, 0.2136], ["Ga", 0.1667, 0.3333, 0.2136], ["Ga", 0.3333, 0.6667, 0.2136], ["Ga", 0.3333, 0.1667, 0.2136], ["Ga", 0.5, 0.5, 0.2136], ["Ga", 0.6667, 0.8333, 0.2136], ["Ga", 0.5, 0.0, 0.2136], ["Ga", 0.6667, 0.3333, 0.2136], ["Ga", 0.8333, 0.6667, 0.2136], ["Ga", 0.8333, 0.1667, 0.2136], ["N", 0.1667, 0.6667, 0.2268], ["N", 0.3333, 1.0, 0.2268], ["N", 0.1667, 0.1667, 0.2268], ["N", 0.3333, 0.5, 0.2268], ["N", 0.5, 0.8333, 0.2268], ["N", 0.5, 0.3333, 0.2268], ["N", 0.6667, 0.6667, 0.2268], ["N", 0.8333, 1.0, 0.2268], ["N", 0.6667, 0.1667, 0.2268], ["N", 0.8333, 0.5, 0.2268], ["N", 0.0, 0.8333, 0.2268], ["N", 1.0, 0.3333, 0.2268], ["H", 0.3333, 1.0, 0.2478], ["H", 0.1667, 0.1667, 0.2478], ["H", 0.3333, 0.5, 0.2478], ["H", 0.5, 0.8333, 0.2478], ["H", 0.6667, 0.6667, 0.2478], ["H", 0.6667, 0.1667, 0.2478], ["H", 0.8333, 0.5, 0.2478], ["H", 0.0, 0.8333, 0.2478], ["H", 1.0, 0.3333, 0.2478], ["O", 0.8449, 0.1415, 0.6141], ["O", 0.7074, 0.194, 0.7173], ["O", 0.9976, 0.266, 0.6529], ["P", 0.883, 0.2669, 0.6354], ["O", 0.121, 0.796, 0.9619], ["O", 0.1112, 0.6145, 0.8716], ["Sc", 0.7515, 0.845, 0.6921], ["P", 0.7391, 0.2367, 0.9454], ["O", 0.4413, 0.866, 0.6575], ["Sc", 0.6457, 0.9716, 0.6459], ["O", 0.226, 0.8875, 0.6555], ["O", 0.9055, 0.8686, 0.9122], ["P", 0.4465, 0.5313, 0.8476], ["P", 0.0645, 0.4683, 0.7669], ["O", 0.7997, 0.6083, 0.965], ["O", 0.9098, 0.3962, 0.7683], ["O", 0.4261, 0.387, 0.8427], ["P", 0.0054, 0.9931, 0.9293], ["Sc", 0.0311, 0.8003, 0.6363], ["Sc", 0.8198, 0.529, 0.7569], ["O", 0.5757, 0.7309, 0.6675], ["O", 0.7727, 0.7834, 0.8429], ["O", 0.0591, 0.0116, 0.6792], ["P", 0.5977, 0.9259, 0.8666], ["O", 0.1325, 0.1529, 0.7219], ["P", 0.1349, 0.7015, 0.7711], ["O", 0.4058, 0.8596, 0.9714], ["O", 0.1509, 0.999, 0.9241], ["O", 0.0679, 0.7042, 0.6062], ["O", 0.4813, 0.5564, 0.9627], ["O", 0.3016, 0.6184, 0.6111], ["Sc", 0.5899, 0.4015, 0.8684], ["O", 0.76, 0.4423, 0.673], ["P", 0.6639, 0.779, 0.824], ["O", 0.7202, 0.6363, 0.754], ["O", 0.1362, 0.5845, 0.7914], ["O", 0.5472, 0.5879, 0.8723], ["O", 0.7203, 0.6317, 0.6914], ["O", 0.8113, 0.9283, 0.6529], ["O", 0.5265, 0.9546, 0.7342], ["O", 0.5557, 0.3453, 0.7154], ["O", 0.3374, 0.248, 0.9161], ["O", 0.7549, 0.5519, 0.8878], ["O", 0.8486, 0.235, 0.9647], ["O", 0.6533, 0.6437, 0.9247], ["Sc", 0.4516, 0.9036, 0.9321], ["Sc", 0.0033, 0.084, 0.6465], ["P", 0.6965, 0.2375, 0.8638], ["O", 0.1579, 0.9377, 0.7192], ["O", 0.9178, 0.9078, 0.7216], ["O", 0.156, 0.4509, 0.904], ["Sc", 0.5719, 0.5595, 0.7244], ["O", 0.8497, 0.2939, 0.8694], ["P", 0.3375, 0.8929, 0.6743], ["O", 0.6578, 0.3028, 0.9605], ["O", 0.3181, 0.1378, 0.9622], ["O", 0.588, 0.8575, 0.8366], ["O", 0.4095, 0.1398, 0.7477], ["O", 0.3247, 0.5535, 0.851], ["O", 0.5184, 0.0564, 0.6147], ["O", 0.1827, 0.3321, 0.9628], ["P", 0.0714, 0.0024, 0.711], ["Sc", 0.771, 0.5233, 0.931], ["O", 0.1359, 0.3859, 0.7618], ["O", 0.3666, 0.5104, 0.7121], ["Sc", 0.1912, 0.3179, 0.9252], ["O", 0.5364, 0.624, 0.8209], ["O", 0.7773, 0.0299, 0.7415], ["O", 0.7449, 0.2019, 0.6523], ["O", 0.6289, 0.8428, 0.6129], ["P", 0.3219, 0.5041, 0.6247], ["O", 0.3614, 0.163, 0.6118], ["Sc", 0.7587, 0.8394, 0.7547], ["O", 0.636, 0.3502, 0.7641], ["Sc", 0.3939, 0.6644, 0.6853], ["O", 0.9256, 0.3998, 0.6189], ["O", 0.4546, 0.858, 0.8798], ["O", 0.2158, 0.3579, 0.6133], ["O", 0.4737, 0.5307, 0.6155], ["O", 0.2865, 0.7739, 0.6965], ["O", 0.2424, 0.7303, 0.9256], ["P", 0.5712, 0.686, 0.9444], ["O", 0.6844, 0.99, 0.6929], ["O", 0.4283, 0.3764, 0.752], ["O", 0.8217, 0.7001, 0.6167], ["O", 0.311, 0.5127, 0.6554], ["O", 0.7066, 0.9156, 0.8828], ["Sc", 0.3441, 0.9501, 0.7315], ["O", 0.9997, 0.7011, 0.7746], ["P", 0.6744, 0.0439, 0.7227], ["Sc", 0.9836, 0.4592, 0.8935], ["O", 0.0218, 0.1289, 0.9182], ["O", 0.417, 0.0285, 0.6916], ["O", 0.2669, 0.8364, 0.7685], ["O", 0.9488, 0.6925, 0.6712], ["O", 0.977, 0.9763, 0.9603], ["O", 0.3887, 0.0448, 0.9217], ["O", 0.7108, 0.8344, 0.7953], ["Sc", 0.6263, 0.2499, 0.6859], ["O", 0.618, 0.7572, 0.7245], ["O", 0.667, 0.8139, 0.9625], ["O", 0.6061, 0.2444, 0.8871], ["O", 0.626, 0.3188, 0.6117], ["O", 0.4814, 0.7256, 0.9268], ["O", 0.8737, 0.5616, 0.7172], ["Sc", 0.6632, 0.7093, 0.6334], ["O", 0.0869, 0.5527, 0.9627], ["O", 0.9868, 0.6204, 0.9234], ["O", 0.1173, 0.598, 0.7452], ["O", 0.6426, 0.0894, 0.9353], ["O", 0.4954, 0.2018, 0.6539], ["O", 0.8182, 0.3507, 0.9238], ["P", 0.5088, 0.2946, 0.746], ["Sc", 0.2778, 0.6414, 0.8857], ["P", 0.5006, 0.1859, 0.6236], ["O", 0.6347, 0.0755, 0.8558], ["P", 0.1108, 0.677, 0.9439], ["O", 0.6701, 0.3153, 0.8405], ["Sc", 0.2496, 0.3461, 0.7348], ["P", 0.8307, 0.5812, 0.6884], ["O", 0.0413, 0.987, 0.6159], ["Sc", 0.7487, 0.7379, 0.8873], ["P", 0.3089, 0.114, 0.9311]]}, "structure_after_r2scan": {"lattice_angstrom": [[9.567, 5.524, 0.0], [-9.567, 5.524, 0.0], [0.0, 0.0, 48.628]], "sites_fractional": [["Ga", 0.0008, 0.5113, 0.5838], ["Ga", 0.1563, 0.8156, 0.5755], ["Ga", 0.0041, 0.9953, 0.5789], ["Ga", 0.1689, 0.3358, 0.5756], ["Ga", 0.3316, 0.6641, 0.5743], ["Ga", 0.3307, 0.1643, 0.575], ["Ga", 0.4973, 0.4999, 0.5757], ["Ga", 0.6633, 0.8377, 0.5765], ["Ga", 0.4983, 0.0038, 0.577], ["Ga", 0.6671, 0.3352, 0.5751], ["Ga", 0.8342, 0.6705, 0.5794], ["Ga", 0.8366, 0.1668, 0.5761], ["N", 0.1656, 0.6571, 0.562], ["N", 0.3261, 0.992, 0.5642], ["N", 0.1644, 0.1658, 0.5642], ["N", 0.3348, 0.4991, 0.5619], ["N", 0.4965, 0.8369, 0.5637], ["N", 0.4982, 0.3346, 0.5628], ["N", 0.6648, 0.6683, 0.5648], ["N", 0.8371, 0.9989, 0.5645], ["N", 0.6687, 0.1668, 0.5636], ["N", 0.8351, 0.5037, 0.5659], ["N", 0.9975, 0.8316, 0.5632], ["N", 0.0017, 0.339, 0.5657], ["Ga", 0.1656, 0.6644, 0.523], ["Ga", 0.332, 0.9979, 0.5237], ["Ga", 0.1655, 0.1661, 0.5237], ["Ga", 0.3336, 0.4997, 0.5225], ["Ga", 0.4994, 0.8341, 0.5234], ["Ga", 0.4998, 0.3341, 0.523], ["Ga", 0.6672, 0.6669, 0.5241], ["Ga", 0.8347, 0.9998, 0.524], ["Ga", 0.6671, 0.1665, 0.5234], ["Ga", 0.8358, 0.502, 0.5248], ["Ga", 0.9991, 0.8333, 0.5236], ["Ga", 0.0006, 0.336, 0.5247], ["N", 0.0, 0.5, 0.5104], ["N", 0.1667, 0.8333, 0.5104], ["N", 0.0, 0.0, 0.5104], ["N", 0.1667, 0.3333, 0.5104], ["N", 0.3333, 0.6667, 0.5104], ["N", 0.3333, 0.1667, 0.5104], ["N", 0.5, 0.5, 0.5104], ["N", 0.6667, 0.8333, 0.5104], ["N", 0.5, 0.0, 0.5104], ["N", 0.6667, 0.3333, 0.5104], ["N", 0.8333, 0.6667, 0.5104], ["N", 0.8333, 0.1667, 0.5104], ["Ga", 0.0, 0.5, 0.4702], ["Ga", 0.1667, 0.8333, 0.4702], ["Ga", 0.0, 0.0, 0.4702], ["Ga", 0.1667, 0.3333, 0.4702], ["Ga", 0.3333, 0.6667, 0.4702], ["Ga", 0.3333, 0.1667, 0.4702], ["Ga", 0.5, 0.5, 0.4702], ["Ga", 0.6667, 0.8333, 0.4702], ["Ga", 0.5, 0.0, 0.4702], ["Ga", 0.6667, 0.3333, 0.4702], ["Ga", 0.8333, 0.6667, 0.4702], ["Ga", 0.8333, 0.1667, 0.4702], ["N", 0.1667, 0.6667, 0.457], ["N", 0.3333, 1.0, 0.457], ["N", 0.1667, 0.1667, 0.457], ["N", 0.3333, 0.5, 0.457], ["N", 0.5, 0.8333, 0.457], ["N", 0.5, 0.3333, 0.457], ["N", 0.6667, 0.6667, 0.457], ["N", 0.8333, 1.0, 0.457], ["N", 0.6667, 0.1667, 0.457], ["N", 0.8333, 0.5, 0.457], ["N", 0.0, 0.8333, 0.457], ["N", 1.0, 0.3333, 0.457], ["Ga", 0.1667, 0.6667, 0.4168], ["Ga", 0.3333, 1.0, 0.4168], ["Ga", 0.1667, 0.1667, 0.4168], ["Ga", 0.3333, 0.5, 0.4168], ["Ga", 0.5, 0.8333, 0.4168], ["Ga", 0.5, 0.3333, 0.4168], ["Ga", 0.6667, 0.6667, 0.4168], ["Ga", 0.8333, 1.0, 0.4168], ["Ga", 0.6667, 0.1667, 0.4168], ["Ga", 0.8333, 0.5, 0.4168], ["Ga", 0.0, 0.8333, 0.4168], ["Ga", 1.0, 0.3333, 0.4168], ["N", 0.0, 0.5, 0.4036], ["N", 0.1667, 0.8333, 0.4036], ["N", 0.0, 0.0, 0.4036], ["N", 0.1667, 0.3333, 0.4036], ["N", 0.3333, 0.6667, 0.4036], ["N", 0.3333, 0.1667, 0.4036], ["N", 0.5, 0.5, 0.4036], ["N", 0.6667, 0.8333, 0.4036], ["N", 0.5, 0.0, 0.4036], ["N", 0.6667, 0.3333, 0.4036], ["N", 0.8333, 0.6667, 0.4036], ["N", 0.8333, 0.1667, 0.4036], ["Ga", 0.0, 0.5, 0.3633], ["Ga", 0.1667, 0.8333, 0.3633], ["Ga", 0.0, 0.0, 0.3633], ["Ga", 0.1667, 0.3333, 0.3633], ["Ga", 0.3333, 0.6667, 0.3633], ["Ga", 0.3333, 0.1667, 0.3633], ["Ga", 0.5, 0.5, 0.3633], ["Ga", 0.6667, 0.8333, 0.3633], ["Ga", 0.5, 0.0, 0.3633], ["Ga", 0.6667, 0.3333, 0.3633], ["Ga", 0.8333, 0.6667, 0.3633], ["Ga", 0.8333, 0.1667, 0.3633], ["N", 0.1667, 0.6667, 0.3502], ["N", 0.3333, 1.0, 0.3502], ["N", 0.1667, 0.1667, 0.3502], ["N", 0.3333, 0.5, 0.3502], ["N", 0.5, 0.8333, 0.3502], ["N", 0.5, 0.3333, 0.3502], ["N", 0.6667, 0.6667, 0.3502], ["N", 0.8333, 1.0, 0.3502], ["N", 0.6667, 0.1667, 0.3502], ["N", 0.8333, 0.5, 0.3502], ["N", 0.0, 0.8333, 0.3502], ["N", 1.0, 0.3333, 0.3502], ["H", 0.3333, 1.0, 0.3292], ["H", 0.1667, 0.1667, 0.3292], ["H", 0.3333, 0.5, 0.3292], ["H", 0.5, 0.8333, 0.3292], ["H", 0.6667, 0.6667, 0.3292], ["H", 0.6667, 0.1667, 0.3292], ["H", 0.8333, 0.5, 0.3292], ["H", 0.0, 0.8333, 0.3292], ["H", 1.0, 0.3333, 0.3292], ["Ga", 0.0095, 0.5037, 0.9995], ["Ga", 0.1647, 0.8323, 0.9992], ["Ga", 0.0006, 0.0004, 0.9984], ["Ga", 0.1689, 0.3366, 0.9992], ["Ga", 0.3414, 0.6859, 0.0006], ["Ga", 0.3312, 0.1661, 0.0], ["Ga", 0.4995, 0.5096, 0.9997], ["Ga", 0.6714, 0.8323, 0.0007], ["Ga", 0.4905, 0.9849, 0.0009], ["Ga", 0.6663, 0.3329, 0.9997], ["Ga", 0.8329, 0.662, 0.0], ["Ga", 0.8336, 0.1722, 0.0008], ["N", 0.1706, 0.6722, 0.014], ["N", 0.3304, 0.9994, 0.0131], ["N", 0.1656, 0.1661, 0.0128], ["N", 0.3326, 0.5087, 0.0127], ["N", 0.5113, 0.8341, 0.016], ["N", 0.4992, 0.3381, 0.0111], ["N", 0.6693, 0.6665, 0.014], ["N", 0.836, 0.0043, 0.0118], ["N", 0.6582, 0.1602, 0.0126], ["N", 0.8376, 0.4945, 0.0131], ["N", 0.9981, 0.8335, 0.0125], ["N", 0.0029, 0.336, 0.0134], ["Ga", 0.1672, 0.6675, 0.0536], ["Ga", 0.3324, 0.9995, 0.0532], ["Ga", 0.1659, 0.1663, 0.0528], ["Ga", 0.3329, 0.5014, 0.0528], ["Ga", 0.5014, 0.833, 0.0547], ["Ga", 0.4999, 0.3344, 0.0526], ["Ga", 0.6669, 0.6666, 0.0535], ["Ga", 0.8339, 0.0005, 0.0527], ["Ga", 0.6651, 0.1653, 0.053], ["Ga", 0.8345, 0.4993, 0.053], ["Ga", 0.9997, 0.8335, 0.0527], ["Ga", 0.0012, 0.3345, 0.0532], ["N", 0.0, 0.5, 0.0666], ["N", 0.1667, 0.8333, 0.0666], ["N", 0.0, 0.0, 0.0666], ["N", 0.1667, 0.3333, 0.0666], ["N", 0.3333, 0.6667, 0.0666], ["N", 0.3333, 0.1667, 0.0666], ["N", 0.5, 0.5, 0.0666], ["N", 0.6667, 0.8333, 0.0666], ["N", 0.5, 0.0, 0.0666], ["N", 0.6667, 0.3333, 0.0666], ["N", 0.8333, 0.6667, 0.0666], ["N", 0.8333, 0.1667, 0.0666], ["Ga", 0.0, 0.5, 0.1068], ["Ga", 0.1667, 0.8333, 0.1068], ["Ga", 0.0, 0.0, 0.1068], ["Ga", 0.1667, 0.3333, 0.1068], ["Ga", 0.3333, 0.6667, 0.1068], ["Ga", 0.3333, 0.1667, 0.1068], ["Ga", 0.5, 0.5, 0.1068], ["Ga", 0.6667, 0.8333, 0.1068], ["Ga", 0.5, 0.0, 0.1068], ["Ga", 0.6667, 0.3333, 0.1068], ["Ga", 0.8333, 0.6667, 0.1068], ["Ga", 0.8333, 0.1667, 0.1068], ["N", 0.1667, 0.6667, 0.12], ["N", 0.3333, 1.0, 0.12], ["N", 0.1667, 0.1667, 0.12], ["N", 0.3333, 0.5, 0.12], ["N", 0.5, 0.8333, 0.12], ["N", 0.5, 0.3333, 0.12], ["N", 0.6667, 0.6667, 0.12], ["N", 0.8333, 1.0, 0.12], ["N", 0.6667, 0.1667, 0.12], ["N", 0.8333, 0.5, 0.12], ["N", 0.0, 0.8333, 0.12], ["N", 1.0, 0.3333, 0.12], ["Ga", 0.1667, 0.6667, 0.1602], ["Ga", 0.3333, 1.0, 0.1602], ["Ga", 0.1667, 0.1667, 0.1602], ["Ga", 0.3333, 0.5, 0.1602], ["Ga", 0.5, 0.8333, 0.1602], ["Ga", 0.5, 0.3333, 0.1602], ["Ga", 0.6667, 0.6667, 0.1602], ["Ga", 0.8333, 1.0, 0.1602], ["Ga", 0.6667, 0.1667, 0.1602], ["Ga", 0.8333, 0.5, 0.1602], ["Ga", 0.0, 0.8333, 0.1602], ["Ga", 1.0, 0.3333, 0.1602], ["N", 0.0, 0.5, 0.1734], ["N", 0.1667, 0.8333, 0.1734], ["N", 0.0, 0.0, 0.1734], ["N", 0.1667, 0.3333, 0.1734], ["N", 0.3333, 0.6667, 0.1734], ["N", 0.3333, 0.1667, 0.1734], ["N", 0.5, 0.5, 0.1734], ["N", 0.6667, 0.8333, 0.1734], ["N", 0.5, 0.0, 0.1734], ["N", 0.6667, 0.3333, 0.1734], ["N", 0.8333, 0.6667, 0.1734], ["N", 0.8333, 0.1667, 0.1734], ["Ga", 0.0, 0.5, 0.2136], ["Ga", 0.1667, 0.8333, 0.2136], ["Ga", 0.0, 0.0, 0.2136], ["Ga", 0.1667, 0.3333, 0.2136], ["Ga", 0.3333, 0.6667, 0.2136], ["Ga", 0.3333, 0.1667, 0.2136], ["Ga", 0.5, 0.5, 0.2136], ["Ga", 0.6667, 0.8333, 0.2136], ["Ga", 0.5, 0.0, 0.2136], ["Ga", 0.6667, 0.3333, 0.2136], ["Ga", 0.8333, 0.6667, 0.2136], ["Ga", 0.8333, 0.1667, 0.2136], ["N", 0.1667, 0.6667, 0.2268], ["N", 0.3333, 1.0, 0.2268], ["N", 0.1667, 0.1667, 0.2268], ["N", 0.3333, 0.5, 0.2268], ["N", 0.5, 0.8333, 0.2268], ["N", 0.5, 0.3333, 0.2268], ["N", 0.6667, 0.6667, 0.2268], ["N", 0.8333, 1.0, 0.2268], ["N", 0.6667, 0.1667, 0.2268], ["N", 0.8333, 0.5, 0.2268], ["N", 0.0, 0.8333, 0.2268], ["N", 1.0, 0.3333, 0.2268], ["H", 0.3333, 1.0, 0.2478], ["H", 0.1667, 0.1667, 0.2478], ["H", 0.3333, 0.5, 0.2478], ["H", 0.5, 0.8333, 0.2478], ["H", 0.6667, 0.6667, 0.2478], ["H", 0.6667, 0.1667, 0.2478], ["H", 0.8333, 0.5, 0.2478], ["H", 0.0, 0.8333, 0.2478], ["H", 1.0, 0.3333, 0.2478], ["O", 0.8422, 0.1381, 0.6145], ["O", 0.7003, 0.1875, 0.7174], ["O", 0.9939, 0.2611, 0.6535], ["P", 0.8807, 0.2632, 0.6358], ["O", 0.1105, 0.7884, 0.9623], ["O", 0.0949, 0.6076, 0.8717], ["Sc", 0.7593, 0.8448, 0.6926], ["P", 0.7289, 0.2306, 0.946], ["O", 0.4403, 0.8616, 0.6579], ["Sc", 0.6458, 0.9666, 0.6469], ["O", 0.2249, 0.8851, 0.6548], ["O", 0.8944, 0.8622, 0.9127], ["P", 0.4343, 0.5226, 0.848], ["P", 0.0699, 0.4738, 0.7692], ["O", 0.7886, 0.6004, 0.9656], ["O", 0.9153, 0.4013, 0.7707], ["O", 0.4128, 0.378, 0.8431], ["P", 0.9953, 0.9866, 0.9297], ["Sc", 0.0282, 0.7952, 0.6359], ["Sc", 0.8231, 0.5327, 0.7577], ["O", 0.5778, 0.7322, 0.6681], ["O", 0.7591, 0.7759, 0.8431], ["O", 0.0503, 0.016, 0.6817], ["P", 0.5837, 0.9163, 0.8672], ["O", 0.1322, 0.1537, 0.7249], ["P", 0.138, 0.7073, 0.7717], ["O", 0.398, 0.8533, 0.9719], ["O", 0.1401, 0.9917, 0.9245], ["O", 0.0674, 0.6995, 0.6064], ["O", 0.477, 0.5526, 0.9633], ["O", 0.3015, 0.6178, 0.6116], ["Sc", 0.5797, 0.3947, 0.8681], ["O", 0.7682, 0.4434, 0.6741], ["P", 0.6492, 0.7704, 0.8244], ["O", 0.7195, 0.6359, 0.7547], ["O", 0.1418, 0.5945, 0.7928], ["O", 0.5366, 0.5791, 0.8725], ["O", 0.7212, 0.6297, 0.6919], ["O", 0.8123, 0.9232, 0.6529], ["O", 0.5214, 0.9442, 0.7326], ["O", 0.558, 0.3458, 0.7151], ["O", 0.3259, 0.2418, 0.9173], ["O", 0.745, 0.5439, 0.888], ["O", 0.8416, 0.2329, 0.9649], ["O", 0.6444, 0.6386, 0.9247], ["Sc", 0.4403, 0.8957, 0.9323], ["Sc", 0.0036, 0.0818, 0.6469], ["P", 0.6827, 0.2273, 0.8639], ["O", 0.1577, 0.9402, 0.7198], ["O", 0.9179, 0.9081, 0.7242], ["O", 0.1403, 0.4466, 0.9045], ["Sc", 0.5727, 0.5585, 0.7248], ["O", 0.8351, 0.2825, 0.87], ["P", 0.3349, 0.8895, 0.6739], ["O", 0.6486, 0.2968, 0.9613], ["O", 0.3035, 0.1272, 0.963], ["O", 0.5707, 0.8452, 0.8375], ["O", 0.4154, 0.1394, 0.7474], ["O", 0.3135, 0.5455, 0.8519], ["O", 0.5143, 0.0559, 0.6152], ["O", 0.176, 0.3278, 0.9629], ["P", 0.0696, 0.0047, 0.7131], ["Sc", 0.7595, 0.5176, 0.9314], ["O", 0.1438, 0.393, 0.765], ["O", 0.3665, 0.5116, 0.7134], ["Sc", 0.1798, 0.3142, 0.9252], ["O", 0.5235, 0.6149, 0.8212], ["O", 0.7711, 0.0272, 0.7425], ["O", 0.7432, 0.1982, 0.6529], ["O", 0.6278, 0.8396, 0.6136], ["P", 0.3221, 0.5032, 0.625], ["O", 0.3607, 0.1664, 0.6122], ["Sc", 0.7543, 0.8382, 0.7557], ["O", 0.6399, 0.3513, 0.7637], ["Sc", 0.3949, 0.6641, 0.686], ["O", 0.9244, 0.3967, 0.6196], ["O", 0.4416, 0.851, 0.8808], ["O", 0.2147, 0.3572, 0.6137], ["O", 0.4735, 0.5295, 0.6157], ["O", 0.2813, 0.7707, 0.6962], ["O", 0.2317, 0.725, 0.9257], ["P", 0.5636, 0.6812, 0.9447], ["O", 0.6908, 0.9886, 0.6929], ["O", 0.4303, 0.3745, 0.7522], ["O", 0.8209, 0.6965, 0.6168], ["O", 0.3144, 0.512, 0.6557], ["O", 0.6923, 0.906, 0.8835], ["Sc", 0.3435, 0.9497, 0.7311], ["O", 0.0026, 0.7062, 0.775], ["P", 0.6711, 0.0383, 0.7225], ["Sc", 0.9675, 0.4525, 0.8934], ["O", 0.012, 0.1234, 0.9192], ["O", 0.4144, 0.0254, 0.6909], ["O", 0.2696, 0.8418, 0.7686], ["O", 0.9499, 0.6974, 0.6719], ["O", 0.9675, 0.9691, 0.9607], ["O", 0.3784, 0.0387, 0.9228], ["O", 0.6955, 0.8276, 0.7958], ["Sc", 0.6281, 0.2502, 0.6857], ["O", 0.62, 0.7562, 0.7243], ["O", 0.6593, 0.8096, 0.9626], ["O", 0.5921, 0.2359, 0.887], ["O", 0.6265, 0.3186, 0.612], ["O", 0.4704, 0.718, 0.9276], ["O", 0.8785, 0.5668, 0.7179], ["Sc", 0.6628, 0.7066, 0.6341], ["O", 0.08, 0.5478, 0.963], ["O", 0.9752, 0.6122, 0.9241], ["O", 0.1211, 0.5999, 0.7466], ["O", 0.6314, 0.0816, 0.937], ["O", 0.4953, 0.205, 0.6541], ["O", 0.8036, 0.3421, 0.9238], ["P", 0.5124, 0.2943, 0.7456], ["Sc", 0.2617, 0.6349, 0.8858], ["P", 0.4993, 0.1869, 0.6238], ["O", 0.6213, 0.0654, 0.8562], ["P", 0.1006, 0.6703, 0.9441], ["O", 0.6586, 0.3059, 0.8406], ["Sc", 0.2507, 0.3492, 0.7367], ["P", 0.8342, 0.5828, 0.6891], ["O", 0.04, 0.9833, 0.6163], ["Sc", 0.7401, 0.7316, 0.8871], ["P", 0.2971, 0.1069, 0.9318]]}, "definitions": "The barrier for holes is the channel's valence edge less the insulator's, and that for electrons is the insulator's conduction edge less the channel's. By our own rule, the glass's valence edge passes over one filled level for every 20 anions, which in oxides usually puts it 0.2 to 0.7 eV under the highest, and with nitrogen can put it further. Its conduction edge passes over up to as many empty levels that are spread over fewer than ten atoms.", "run_times": ["r²SCAN and HSE06 on the channel's crystal (4 atoms): 11 s on 16 vCPUs (Intel Xeon).", "melt, quench and vibrations of the glass with PET-MAD, 6 runs (108 atoms): 1,776 to 3,409 s each on 4 vCPUs (AMD EPYC).", "r²SCAN relaxation of the glass in the DFT code, 6 runs (108 atoms): 344 to 529 s each on 16 vCPUs (AMD EPYC, Intel Xeon).", "levels of the glass in the DFT code, once with HSE06 and twice with dielectric-dependent PBE0, 6 runs (108 atoms): 253 to 721 s each on 16 vCPUs (AMD EPYC, Intel Xeon).", "melt and quench of the insulator on the channel with PET-MAD, 10 runs (291 atoms): 1,222 to 1,994 s each on 16 vCPUs (AMD EPYC).", "r²SCAN relaxation of the stack in the DFT code, 10 runs (381 atoms): 354 to 1,267 s each on 16 vCPUs (AMD EPYC, Intel Xeon)."]}